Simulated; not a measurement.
{"formula": "Sr3Al2SbO9", "space_group": "P-3m1", "property": "orbital make-up of the electronic states", "method": {"name": "r²SCAN, with Löwdin's projections of the states", "program": "our DFT code", "known_error": "In our tests on 61 crystals, our DFT code and VASP agreed within 0.05 eV on a centre and 1 point on a share nine times in ten, but another choice of orbitals often changes a share by 10 to 60% of itself, and typically moves a centre by 0.1 eV, or by 0.3 for an early metal's d and 0.7 for a metal's p."}, "notes": ["Our DFT code projects the states on free atoms' orbitals, made orthogonal by Löwdin's method, and our own script averages over energy, so counts and shares are approximate.", "A shell's centre is the mean energy of the middle 80% of its filled states, over all its element's atoms, and its marks are the means around their 10% and 90% points. Its count includes its share of the bonds, so a formally empty shell has one too.", "What a shell has below the lowest energy that is counted, as in the 2s bands of N, O and F, is left out, so its count can be short.", "Energies are from the Fermi level, and states are counted down to −12 eV, or −17 for Sb 5s. A shell may have gaps between its marks, so its centre is a mean and needn't be a level. Weight in a distant band can pull a mark far out, and the centre too.", "Densities of states are of both spins, and are converged to about 5%, except beside narrow peaks and in dips. Those at the Fermi level are averaged over about 0.1 eV, so beside a steep edge they take in its tail.", "The rest of the states lies in shells that aren't named, such as most elements' outer s, or in no orbital, as between the atoms. Most metals' empty p shells aren't projected on, so their neighbours' counts and shares take in part of that weight.", "The empty d shell of Sr is projected on for the shares, and not for the counts.", "The d shell of Sr is wide enough to take in part of the neighbours' states, so its weight at the Fermi level can be too high.", "These states are calculated without spin–orbit coupling, which would split Sb 5p.", "The remaining notes are on the crystal's structure and ground state.", "r²SCAN can give a metal moments that are too large, or that the real one lacks, and can choose the wrong order."], "caution": "The crystal's structure or ground state is in some doubt; see the notes after the results.", "values": {"filled_shells": {"Al 3p": {"electrons_per_atom": 0.7, "centre_eV": -4.05, "lower_mark_eV": -6.2, "upper_mark_eV": -2.1}, "Sb 5s": {"electrons_per_atom": 0.6, "centre_eV": -8.54, "lower_mark_eV": -9.1, "upper_mark_eV": -7.3}, "Sb 5p": {"electrons_per_atom": 1.1, "centre_eV": -5.17, "lower_mark_eV": -6.4, "upper_mark_eV": -2.9}, "O 2p": {"electrons_per_atom": 5.2, "centre_eV": -2.29, "lower_mark_eV": -5.2, "upper_mark_eV": -0.6}}, "states_at_the_fermi_level_per_eV_per_atom": 0.23, "mean_states_per_eV_per_atom_in_ranges_from_the_fermi_level": {"−1.5 to 0 eV": 0.74, "−0.3 to 0 eV": 0.27, "0 to 0.3 eV": 0.22, "0 to 1.5 eV": 0.044}, "shares_at_the_fermi_level_percent": {"O 2p": 96, "Sr 4d": 2, "the rest": 1}, "states_at_the_fermi_level_per_eV_per_atom_of_its_element": {"Sr 4d": 0.027, "Al 3p": 0.004, "Sb 5s": 0.0, "Sb 5p": 0.004, "O 2p": 0.36}}, "structure": {"cell": {"a": 5.449, "c": 6.714}, "sites": [["Sr", "1a", 0, 0, 0], ["Sr", "2d", "1/3", "2/3", 0.3251], ["Al", "2d", "1/3", "2/3", 0.84], ["Sb", "1b", 0, 0, 0.5], ["O", "3e", 0.5, 0, 0], ["O", "6i", 0.1693, 0.8307, 0.6702]], "relaxed_in": "r²SCAN", "starting_structure": "a calculated one from the Alexandria database"}, "ground_state": {"method": "r²SCAN", "program": "our DFT code", "energy_above_hull_meV_per_atom": 37, "magnetic_order": "antiferromagnetic", "kind_of_order_is_decided_in_this_method": false}, "notes_on_the_results": {"notes": ["Within 1.5 eV of the Fermi level the density of states, per eV and atom and averaged over about 0.1 eV, is highest (1.12) at −1.10 eV. Within 1.5 eV of the Fermi level it is lowest (0.000) at the upper end of that range.", "The remaining notes are on the crystal's structure and ground state.", "The magnetic order is undecided, since the lowest states are too close to rank with confidence.", "The ground state's Fermi level lies about 0.3 eV below a gap of about 3.6 eV, with 2 holes between them for every 30 atoms. The crystal's carriers and moments are those of holes in its anions' p bands. A functional without exact exchange spreads such holes too far, and so can a hybrid on the same symmetric structure. A real crystal would probably trap them, on single anions or in bonds between two, and not be a magnetic metal."]}, "run_times": {"this_property": ["Our DFT code, r²SCAN single point with density of states, 2 runs (30 atoms, 192 k-points, 980-point k-mesh for the density of states, spin-polarised): 50 to 52 s each on 16 vCPUs (AMD EPYC).", "Of these, the runs added for the analysis of the shells (methods run: r²SCAN) used 14 vCPU-minutes.", "Of these, the runs added for the analysis of the Fermi level (methods run: r²SCAN) used 13 vCPU-minutes.", "A calculation may also rest on runs that weren't added for it."]}}